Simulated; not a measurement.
{"formula": "NaBH4", "space_group": "P4_2/nmc", "property": "elastic stiffness", "method": {"name": "r²SCAN, from the stresses under strains of about 1% with the atoms relaxed, at 0 K", "program": "dft", "known_error": "In our tests of r²SCAN on semiconductors and insulators without moments, the bulk modulus was typically 6% from the measured one (167 crystals), and the shear modulus 4%, mostly too high (57)."}, "notes": ["The constants are the independent ones, in Voigt's notation, with x along a and y in the plane of a and b.", "The first three moduli are a polycrystal's, as Hill's means of Reuss's and Voigt's bounds, and they give the sound speeds and the Debye temperature. The hydrostatic bulk modulus is a single crystal's, in the limit of zero pressure. The minimum conductivity is Cahill's estimate of what vibrations alone would carry in the same solid fully disordered, at high temperature, and isn't the crystal's.", "An elastically stable crystal can still have unstable vibrations.", "The remaining notes are on the crystal's structure and ground state.", "The gap in r²SCAN is typically 20 to 30% too narrow, by our tests."], "values": {"bulk_modulus_GPa": 22.2, "shear_modulus_GPa": 12.2, "young_modulus_GPa": 31.0, "poisson_ratio": 0.27, "elastically_stable": true, "elastic_constants_GPa": {"C11": 44.2, "C12": 7.7, "C13": 12.0, "C33": 49.2, "C44": 9.9, "C66": 8.9}, "density_g_per_cm3": 1.17, "hydrostatic_bulk_modulus_GPa": 22.1, "bulk_modulus_bounds_GPa": [22.1, 22.3], "shear_modulus_bounds_GPa": [11.6, 12.8], "universal_anisotropy_index": 0.52, "bulk_over_shear_modulus": 1.82, "young_moduli_along_x_y_z_GPa": [40.7, 40.7, 43.7], "linear_compressibilities_along_x_y_z_per_TPa": [16.4, 16.4, 12.3], "longitudinal_sound_speed_km_per_s": 5.73, "transverse_sound_speed_km_per_s": 3.22, "mean_sound_speed_km_per_s": 3.59, "debye_temperature_K": 515, "minimum_lattice_thermal_conductivity_W_per_m_K": 1.6}, "measured": ["Measured: bulk modulus 22.2 GPa (tetragonal).", "Measured on NaBH4 (Fm-3m): density 1.07 g/cm³.", "Measured on NaBH4 (Fm-3m): density 1074 kg/m³ (298 K).", "Measured on NaBH4 (Fm-3m): density 1.08 g/cm³."], "structure": {"origin_choice": 2, "cell": {"a": 4.294, "c": 5.802}, "sites": [["Na", "2a", 0.75, 0.25, 0.75], ["B", "2b", 0.75, 0.25, 0.25], ["H", "8g", 0.25, 0.5175, 0.6295]], "relaxed_in": "r²SCAN", "starting_structure": "a calculated one from the Materials Project"}, "ground_state": {"method": "r²SCAN", "program": "dft", "energy_above_hull_meV_per_atom": 0, "magnetic_order": "none"}, "run_times": {"this_property": ["r²SCAN relaxation in a fixed cell for the elastic constants, 5 runs (12 atoms, 245 k-points): from 3 s (1 step) to 14 s (5 steps) on 4 vCPUs (Intel Xeon), summing to 49 s."]}}